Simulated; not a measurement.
{"formula": "Ti3AlC4", "space_group": "Pm-3m", "property": "vacancy", "of": {"defect": "C vacancy", "site": ["C", "3d", 0.5, 0, 0], "charge": 0}, "method": {"name": "r²SCAN supercell, relaxed in a fixed cell", "program": "dft", "known_error": "In 25 pure metals the vacancy's energy was 0.3 eV from the measured one on average and up to 1.1 eV off; no alloy or metallic compound was checked, and of magnetic compounds only two oxides, whose O vacancies were 0.3 and 0.9 eV too high."}, "notes": ["It is in a supercell of 72 atoms that repeats every 9.6 Å.", "An element's sites are numbered in the order in which the structure lists them."], "values": {"formation_energy_with_its_atom_put_in_its_element_eV": -1.74, "the_same_with_no_atom_moved_eV": -0.44, "element_as": "graphite (space group P6_3/mmc)", "change_of_net_moment_muB": 0.0}, "structure": {"cell": {"a": 4.314}, "sites": [["Ti", "3c", 0, 0.5, 0.5], ["Al", "1a", 0, 0, 0], ["C", "1b", 0.5, 0.5, 0.5], ["C", "3d", 0.5, 0, 0]], "relaxed_in": "r²SCAN", "starting_structure": "an ordered model of a disordered alloy, made by putting other elements into a structure from the Materials Project or the Crystallography Open Database and relaxing it with the learned potential PET-OMat"}, "ground_state": {"method": "r²SCAN", "program": "dft", "energy_above_hull_meV_per_atom": 233, "magnetic_order": "none"}, "notes_on_the_results": {"notes": ["Of the sites that DFT relaxed, the cheapest is C2. Since its energy is below zero, the perfect crystal would give up some C to the element.", "Relaxing moves the nearest atoms: 4 Ti by 0.19 Å outwards on average; 2 Al by 0.21 Å outwards on average.", "A learned potential (PET-OMat) gave DFT its first guess, and found no other low minimum by pushing the atoms around this vacancy. A further site was relaxed only with that potential, which puts C1 higher, though it can misrank them."]}, "run_times": {"this_property": ["The learned potential PET-OMat, relaxations of a supercell with a vacancy (71 atoms, 2 defect positions): 32 s on 16 vCPUs (Intel Xeon).", "r²SCAN relaxation in a fixed cell, 2 runs (3×3×3 k-mesh): 29 s (72 atoms, 4 steps) and 43 s (71 atoms, 5 steps) on 16 vCPUs (AMD EPYC).", "r²SCAN single point, 5 runs: from 25 s (71 atoms, 3×3×3 k-mesh) to 3.4 min (71 atoms, 6×6×6 k-mesh) on 16 vCPUs, summing to 6.0 min.", "r²SCAN single point (8 atoms, 243 k-points): 21 s on 4 vCPUs (Intel Xeon Platinum 8259CL).", "Together these used 2.1 vCPU-hours.", "Its runs, timed or not, include those on the perfect crystal, but not any shared ones behind its element's energy."]}}